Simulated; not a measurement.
{"formula": "In4SiS4", "space_group": "Cc", "property": "dielectric response", "method": {"name": "r²SCAN perturbation theory for the field, and r²SCAN+rVV10 finite displacements for the vibrations, at 0 K", "program": "dft", "known_error": "In our tests against measurements, in r²SCAN, electronic permittivities of main-group and closed-shell compounds were typically 4% too high (65 crystals), and static ones from 20 to 40 were 16% off (20, mostly measured at room temperature)."}, "notes": ["In our tests on crystals that have gaps under 1.5 eV and no Pb or Bi, the electronic permittivity was up to 40% off.", "The indices and the reflectance, at normal incidence, hold well below the gap and above the vibrations, and the polarisability is by Clausius and Mossotti's relation. A single permittivity is a mean over directions, and the single index and the reflectance follow from the mean electronic permittivity. The principal indices are listed lowest first, and the birefringence is their spread.", "Tensors have x along a and y in the plane of a and b, and a Born tensor is that of the atom at its site's listed position, with a row for each direction of the field. An element's sites are numbered in the structure's order.", "The listed frequencies are harmonic, at Γ and transverse, with each degenerate set given once. Stability away from Γ wasn't calculated.", "The static permittivity is for a cell that keeps its shape, so it leaves out any part from a piezoelectric strain."], "caution": "Some of these results are doubtful; see the notes after them.", "structure": {"cell": {"a": 13.619, "b": 10.829, "c": 6.843, "beta": 115.15}, "sites": [["In", "4a", 0, 0.1101, 0], ["In", "4a", 0.1755, 0.3877, 0.2787], ["In", "4a", 0.0449, 0.3902, 0.5886], ["In", "4a", 0.2329, 0.1072, 0.4587], ["Si", "4a", 0.3114, 0.2576, 0.9741], ["S", "4a", 0.1522, 0.19, 0.7898], ["S", "4a", 0.3097, 0.4426, 0.0816], ["S", "4a", 0.4018, 0.2462, 0.7841], ["S", "4a", 0.3974, 0.1483, 0.2538]], "relaxed_in": "r²SCAN+rVV10", "starting_structure": "a guess, made by putting other elements into another crystal's structure, and relaxing or resizing it with learned potentials"}, "values": {"static_permittivity": 35.6, "electronic_permittivity": 11.2, "ionic_permittivity": 24.4, "refractive_index": 3.35, "principal_refractive_indices": [3.122, 3.287, 3.619], "birefringence": 0.497, "reflectance_below_the_gap": 0.292, "electronic_polarisability_Å3_per_formula_unit": 42.1, "static_permittivity_tensor": [[36.8, 0, -0.6], [0, 40.9, 0], [-0.6, 0, 29.1]], "electronic_permittivity_tensor": [[9.89, 0, 0.36], [0, 13.1, 0], [0.36, 0, 10.7]], "born_charges_e": [{"site": "In1", "mean": 2.55, "tensor": [[2.83, 0.29, 0.3], [0.55, 2.13, 0.23], [0.13, -0.3, 2.69]]}, {"site": "In2", "mean": 1.73, "tensor": [[1.82, 0.24, -0.34], [-0.21, 1.56, 0.13], [-0.42, 0, 1.8]]}, {"site": "In3", "mean": 2.25, "tensor": [[3.15, 0.54, 0.15], [0.34, 1.69, -0.84], [0.26, 0.12, 1.91]]}, {"site": "In4", "mean": 2.33, "tensor": [[2.01, 0.17, -0.15], [-0.26, 2.55, 0.07], [-0.14, 0.66, 2.43]]}, {"site": "Si", "mean": 2.62, "tensor": [[2.71, -0.74, 0.29], [-0.84, 2.54, 0.56], [0.16, 0.91, 2.62]]}, {"site": "S1", "mean": -2.82, "tensor": [[-3.02, -0.24, 0], [0.52, -3.03, 0.8], [0.08, -0.3, -2.4]]}, {"site": "S2", "mean": -2.88, "tensor": [[-2.94, 0.27, -0.04], [0.33, -2.82, 0.4], [0.19, 0.51, -2.87]]}, {"site": "S3", "mean": -2.86, "tensor": [[-3.23, 0.29, -0.34], [0.76, -1.88, 0.49], [-0.47, 0.2, -3.48]]}, {"site": "S4", "mean": -2.93, "tensor": [[-3.34, 0.3, 0.12], [0.38, -2.75, -0.25], [0.21, -0.23, -2.7]]}], "infrared_active_frequencies_cm-1": [27, 28, 36, 37, 40, 41, 45, 49, 51, 52, 55, 59, 59, 64, 67, 72, 78, 82, 85, 90, 96, 98, 112, 120, 120, 130, 137, 145, 154, 160, 167, 174, 182, 203, 210, 225, 232, 243, 246, 251, 254, 268, 270, 386, 386, 491, 495, 498, 503, 511, 518], "permittivity_that_each_adds": [1.37, 0.85, 0.14, 0.36, 0.93, 2.1, 1.88, 1.04, 0.99, 0.16, 1.1, 1.05, 0.18, 1.12, 0.01, 0.77, 0.38, 0.02, 1.03, 0.25, 0.01, 4.14, 0.63, 0.07, 1.05, 0.01, 0.0, 0.38, 0.0, 0.59, 0.08, 0.05, 0.03, 0.02, 0.0, 0.01, 0.05, 0.31, 0.18, 0.0, 0.06, 0.34, 0.18, 0.0, 0.0, 0.16, 0.1, 0.05, 0.03, 0.14, 0.0], "other_optical_frequencies_cm-1": [], "highest_polar_longitudinal_frequency_cm-1": 523}, "ground_state": {"method": "r²SCAN+rVV10", "program": "dft", "energy_above_hull_meV_per_atom": 93, "magnetic_order": "none"}, "notes_on_the_results": {"notes": ["The least direct gap is only 1.08 eV in r²SCAN+rVV10, whose gaps are usually too narrow, so the electronic permittivity and the figures that grow with it may be too large. In our tests r²SCAN's ε∞ was 7% above measurement in GaAs, but 29% in Cu₂O, whose band edge has d states.", "Of the 24.4 that the ions add to the mean permittivity, 4.14 comes from the vibration at 98 cm⁻¹ (kinetic energy 58% S, 29% In and 13% Si) and 2.10 from that at 41 cm⁻¹ (92% In). The lowest vibration that adds 0.1 or more is at 27 cm⁻¹ (95% In), and adds 1.37. The polar vibrations' mean frequency, weighted by what each adds and taken over inverse squares, is 52 cm⁻¹.", "The lowest optical vibration's kinetic energy is 95% In, and the highest one's 66% Si and 34% S.", "The remaining notes are on the crystal's structure and ground state.", "The crystal's relaxation moved far from the starting structure.", "At its size, the gap in r²SCAN+rVV10 is typically 20 to 40% too narrow, by our tests, and can be under half the real one."]}, "run_times": {"this_property": ["r²SCAN+rVV10 finite-difference Γ-point phonons with their ground state, 2 runs (18 atoms): 13 min (60 k-points) and 18 min (196 k-points) on 16 vCPUs.", "r²SCAN DFPT permittivity and Born charges with their ground state (18 atoms, 60 k-points, further k-points of its own for the field's response): 3.4 min on 16 vCPUs (Intel Xeon).", "Together these used 9.3 vCPU-hours."]}}